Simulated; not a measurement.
{"formula": "BiTaO4", "space_group": "Pnna", "property": "the gap in a hybrid made for molecules, with unscreened exchange at long range", "method": {"name": "a long-range corrected hybrid, starting from the crystal as relaxed in r²SCAN", "program": "dft", "settings": {"hybrid": "CAM-B3LYP"}, "run_in": "CAM-B3LYP", "as_run": ["The DFT code calculated the crystal as relaxed in r²SCAN, with no atom moved, in CAM-B3LYP, which has 19% exact exchange at short range and 65% at long range, with parameters fitted to molecules."], "in_general": "CAM-B3LYP (Yanai et al., 2004) and LC-ωPBE (Vydrov and Scuseria, 2006) lack a crystal's screening. Spin–orbit coupling and zero-point motion are left out. Allowing for those, in our tests CAM-B3LYP's gaps were 1 to 3 eV too wide in semiconductors and main-group oxides, and LC-ωPBE's 4 to 5, reaching 5 and 7 with partly filled d shells. CAM-B3LYP was within about 1 eV in alkali halides and alkaline-earth fluorides. The DFT code gives the levels and the moments. Our own scripts find the band edges, taking levels between the k-mesh's points from a like hybrid of shorter range.", "caveats": ["Spin–orbit coupling, which is left out, may narrow this gap. In our tests on 266 insulators with bismuth, pooled over methods from PBE and r²SCAN to hybrids and G₀W₀, it took 0.45 eV off the gap in the median, and up to 1.7."]}, "notes": ["The DFT code calculated the crystal as relaxed in r²SCAN, with no atom moved, in CAM-B3LYP, which has 19% exact exchange at short range and 65% at long range, with parameters fitted to molecules."], "structure": {"cell": {"a": 5.66, "b": 11.8, "c": 4.984}, "sites": [["Bi", "4c", 0.25, 0, 0.2209], ["Ta", "4d", 0.6363, 0.25, 0.25], ["O", "8e", 0.0848, 0.0977, 0.9123], ["O", "8e", 0.1435, 0.6959, 0.0059]], "relaxed_in": "r²SCAN", "starting_structure": "a measured one from the Crystallography Open Database"}, "values": {"band_gap_by_CAM-B3LYP_in_eV": 7.47}, "notes_on_the_results": {"notes": ["Band gap (CAM-B3LYP): 7.47 eV, indirect, from a point near k = (0, 0, 0.33) to a point near k = (0.19, 0, 0). The least direct gap is 7.53 eV, at Γ. Spin–orbit coupling, which is left out, may narrow this gap. In our tests on 266 insulators with bismuth, pooled over methods from PBE and r²SCAN to hybrids and G₀W₀, it took 0.45 eV off the gap in the median, and up to 1.7. r²SCAN's own gap is 3.54 eV, from Γ to a point near k = (0.19, 0, 0), and its least direct gap is 3.57 eV. Here k is in the reciprocal axes of the conventional cell."]}, "run_times": {"this_calculation": ["CAM-B3LYP single point (24 atoms, 18 k-points): 52 s on 16 vCPUs (Intel Xeon).", "The DFT code, double-range-separated hybrid single point with band energies (24 atoms, 18 k-points, bands at 7 k-points): 2.1 min on 16 vCPUs (Intel Xeon).", "Together these used 47 vCPU-minutes."]}}